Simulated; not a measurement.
{"formula": "PbCd2MnO6", "space_group": "P2_1/c", "property": "orbital make-up of the electronic states", "method": {"name": "r²SCAN+U (U = 1.7 eV on Mn), with Löwdin's projections of the states", "program": "our DFT code", "known_error": "In our tests on eleven compounds of Cr to Ni, VASP's U, which acts on other orbitals than our DFT code's, gave the d states 1 to 9 points more of the valence edge, in one made the lowest empty state another band's, and moved the d states' centre up by up to 0.4 eV and the anion's p down by up to 0.6 in the five where those were compared, while another choice of orbitals often changes a share by 10 to 60% of itself."}, "notes": ["Our DFT code projects the states on free atoms' orbitals, made orthogonal by Löwdin's method, and our own script averages over energy, so counts and shares are approximate.", "A shell's centre is the mean energy of the middle 80% of its filled states, over all its element's atoms, and its marks are the means around their 10% and 90% points. Its count includes its share of the bonds, so a formally empty shell has one too.", "What a shell has below the lowest energy that is counted, as in the 2s bands of N, O and F, is left out, so its count can be short.", "In our tests against measurement (in arXiv:1505.05245 and arXiv:2007.11150), r²SCAN put the d states of Zn and Cd 1.6 to 3.2 eV too high.", "Energies are from the valence-band top, and states are counted down to −12 eV, or −17 for Pb 6s and Cd 4d. A shell may have gaps between its marks, so its centre is a mean and needn't be a level. Weight in a distant band can pull a mark far out, and the centre too.", "The U lowers the filled states of the shell that it acts on and raises the empty ones, so these figures depend on its size.", "The shares of the highest filled and the lowest empty state are means over any states that are degenerate with them. Those within 0.3 eV can differ, since a flatter band nearby can outweigh that state.", "The rest of the states lies in shells that aren't named, such as most elements' outer s, or in no orbital, as between the atoms. Most metals' empty p shells aren't projected on, so their neighbours' counts and shares take in part of that weight.", "These states are calculated without spin–orbit coupling, which would split Pb 6p.", "The remaining notes are on the crystal's structure and ground state.", "In our tests on oxides, the gap in r²SCAN with a U missed measured ones by 0.5 eV on average, and was about as often too wide as too narrow.", "r²SCAN+U can choose the wrong magnetic order, or give one to a crystal that really has none."], "values": {"filled_shells": {"Pb 6s": {"electrons_per_atom": 0.9, "centre_eV": -7.33, "lower_mark_eV": -7.9, "upper_mark_eV": -4.1}, "Pb 6p": {"electrons_per_atom": 0.9, "centre_eV": -3.86, "lower_mark_eV": -6.1, "upper_mark_eV": -1.5}, "Cd 4d": {"electrons_per_atom": 9.9, "centre_eV": -6.33, "lower_mark_eV": -6.7, "upper_mark_eV": -4.7}, "Mn 3d": {"electrons_per_atom": 4.8, "centre_eV": -3.7, "lower_mark_eV": -5.5, "upper_mark_eV": -1.2}, "O 2p": {"electrons_per_atom": 5.0, "centre_eV": -2.19, "lower_mark_eV": -5.5, "upper_mark_eV": -0.4}}, "shares_within_0.3_eV_of_the_valence_band_top_percent": {"O 2p": 90, "Cd 4d": 5, "Mn 3d": 3, "the rest": 2}, "shares_within_0.3_eV_of_the_conduction_band_bottom_percent": {"O 2p": 45, "Mn 3d": 33, "Pb 6s": 13, "Cd 4d": 1, "Pb 6p": 1, "the rest": 8}, "shares_of_the_highest_filled_state_percent": {"O 2p": 84, "Mn 3d": 10, "Cd 4d": 4, "the rest": 2}, "shares_of_the_lowest_empty_state_percent": {"O 2p": 46, "Mn 3d": 32, "Pb 6s": 13, "Cd 4d": 1, "the rest": 8}, "other_spins_edge_below_the_valence_band_top_eV": 0.02, "other_spins_edge_above_the_conduction_band_bottom_eV": 0.33, "top_and_bottom_have_opposite_spins": false}, "structure": {"cell": {"a": 5.422, "b": 5.554, "c": 9.476, "beta": 124.41}, "sites": [["Pb", "2a", 0, 0, 0], ["Cd", "4e", 0.2642, 0.05, 0.7503], ["Mn", "2d", 0.5, 0, 0.5], ["O", "4e", 0.1549, 0.051, 0.2682], ["O", "4e", 0.2704, 0.6838, 0.0575], ["O", "4e", 0.3879, 0.2158, 0.0651]], "relaxed_in": "r²SCAN+U (U = 1.7 eV on Mn)", "starting_structure": "a calculated one from the Alexandria database"}, "ground_state": {"method": "r²SCAN+U", "program": "our DFT code", "energy_above_hull_meV_per_atom": 67, "magnetic_order": "ferromagnetic"}, "run_times": {"this_property": ["Our DFT code, r²SCAN+U single point with density of states (20 atoms, 100 k-points, 700-point k-mesh for the density of states, spin-polarised): 2.6 min on 16 vCPUs (Intel Xeon)."]}}